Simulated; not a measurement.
{"formula": "Ba5As2O2", "space_group": "Ima2", "property": "Seebeck coefficient against doping and temperature", "of": {"carriers": "holes"}, "method": {"name": "Boltzmann equation at a constant relaxation time, on r²SCAN's bands with spin–orbit coupling and without rVV10", "program": "The DFT code and BoltzTraP2 26.3.1", "known_error": "In our only tests with gaps over 1 eV in r²SCAN, on three oxides and TiCoSb, whose gaps reach 2.2 eV, it fell short of all 14 measured coefficients, typically by a third. Our checks add no k-points between the lines that a note describes, so a value can occasionally be off by several times what they show, above all where many bands cross near an edge, as in a supercell."}, "notes": ["Each mass is that of one parabolic band with as many holes and the same conductivity or Seebeck coefficient.", "The values without an axis are for grains of all orientations side by side.", "While one sign of carrier conducts, the coefficient depends on how the relaxation time changes with energy, and not on its length. The second set of values has scattering in proportion to the density of states, which in doped crystals missed measurements by more, nearly always falling short, and sometimes had the wrong sign.", "The highest power factor is sought among the dopings of 10¹⁷ to 10²¹ per cm³ that give the coefficient the carriers' own sign, and leave the Fermi level within 0.5 eV of the gap.", "Doping only moves the Fermi level in the static crystal's bands, which is crude at 10²¹ per cm³. Phonon drag and polarons are left out, and whether the crystal can be so doped or so heated isn't calculated.", "The remaining notes are on the crystal's structure and ground state.", "The gap in r²SCAN+rVV10 is typically 20 to 30% too narrow, by our tests."], "structure": {"cell": {"a": 20.949, "b": 7.514, "c": 7.258}, "sites": [["Ba", "4b", 0.25, 0.1224, 0], ["Ba", "8c", 0.0109, 0.2456, 0.1398], ["Ba", "8c", 0.1413, 0.5526, 0.9161], ["As", "8c", 0.1092, 0.5158, 0.3832], ["O", "4a", 0, 0, 0.3949], ["O", "4b", 0.25, 0.0694, 0.3518]], "relaxed_in": "r²SCAN+rVV10", "starting_structure": "a calculated one from the Open Quantum Materials Database"}, "values": {"net_doping_per_cm3": [1e+18, 1e+19, 1e+20, 1e+21], "seebeck_coefficient_microvolt_per_K": {"300 K": [620, 422, 225, 51], "600 K": [684, 485, 288, 98], "900 K": [719, 525, 327, 135]}, "seebeck_coefficient_with_scattering_by_density_of_states_microvolt_per_K": {"300 K": [572, 376, 188, 24], "600 K": [650, 452, 255, 69], "900 K": [635, 492, 295, 102]}, "seebeck_coefficient_by_axis_microvolt_per_K": {"a": {"300 K": [612, 414, 216, 22], "600 K": [661, 462, 263, 61], "900 K": [687, 493, 294, 93]}, "b": {"300 K": [622, 424, 230, 57], "600 K": [695, 496, 299, 115], "900 K": [736, 544, 346, 158]}, "c": {"300 K": [631, 433, 240, 81], "600 K": [709, 511, 314, 125], "900 K": [744, 549, 351, 157]}}, "conductivity_over_relaxation_time_1e18_per_ohm_m_s": {"300 K": [0.022, 0.22, 2.1, 14], "600 K": [0.016, 0.16, 1.5, 11], "900 K": [0.012, 0.12, 1.1, 9.0]}, "conductivity_over_relaxation_time_by_axis_1e18_per_ohm_m_s": {"a": {"300 K": [0.034, 0.34, 3.3, 18], "600 K": [0.022, 0.21, 2.1, 13], "900 K": [0.014, 0.14, 1.4, 9.3]}, "b": {"300 K": [0.013, 0.13, 1.2, 8.9], "600 K": [0.0097, 0.097, 0.95, 7.5], "900 K": [0.0078, 0.077, 0.76, 6.5]}, "c": {"300 K": [0.018, 0.18, 1.8, 15], "600 K": [0.015, 0.15, 1.5, 13], "900 K": [0.013, 0.13, 1.3, 11]}}, "undoped_seebeck_coefficient_microvolt_per_K": {"900 K": -482}, "undoped_seebeck_coefficient_with_scattering_by_density_of_states_microvolt_per_K": {"900 K": -744}, "undoped_seebeck_coefficient_by_axis_microvolt_per_K": {"a": {"900 K": -470}, "b": {"900 K": -552}, "c": {"900 K": -442}}, "undoped_conductivity_over_relaxation_time_1e18_per_ohm_m_s": {"900 K": 0.0014}, "undoped_conductivity_over_relaxation_time_by_axis_1e18_per_ohm_m_s": {"a": {"900 K": 0.0017}, "b": {"900 K": 0.0011}, "c": {"900 K": 0.0014}}, "undoped_carriers_of_each_sign_per_cm3": {"900 K": 2.6e+16}, "fermi_level_below_the_valence_band_top_eV": {"300 K": [-0.12, -0.06, 0.0, 0.11], "600 K": [-0.31, -0.19, -0.07, 0.09], "900 K": [-0.51, -0.33, -0.15, 0.06]}, "conductivity_mass_in_electron_masses": {"300 K": [1.3, 1.3, 1.3, 2.0], "600 K": [1.8, 1.8, 1.9, 2.5], "900 K": [2.4, 2.4, 2.5, 3.1]}, "seebeck_mass_in_electron_masses": {"300 K": [2.7, 2.7, 2.6, 1.7], "600 K": [2.2, 2.2, 2.1, 1.8], "900 K": [2.0, 2.0, 2.0, 1.8]}, "highest_power_factor_over_relaxation_time_1e10_W_per_m_K2_s": {"300 K": 11, "600 K": 16, "900 K": 19}, "doping_at_that_power_factor_per_cm3": {"300 K": 2e+20, "600 K": 3e+20, "900 K": 5e+20}, "seebeck_coefficient_at_that_power_factor_microvolt_per_K": {"300 K": 178, "600 K": 187, "900 K": 188}, "gap_of_these_bands_eV": 1.39}, "ground_state": {"method": "r²SCAN+rVV10", "program": "dft", "energy_above_hull_meV_per_atom": 21, "magnetic_order": "none"}, "notes_on_the_results": {"notes": ["The bands have a gap of 1.39 eV, against a gap of 1.41 eV without spin–orbit coupling.", "Within 0.3 eV of their top, the valence bands have maxima at a point near k = (1, 0.07, 0) (2 valleys, in one spin–orbit branch), at a point near k = (0, 0.18, 0.15) (one valley, 0.01 eV lower), at Γ (one valley, 0.08 eV lower), at a point near k = (0.98, 0.05, 0) (2 valleys, in one spin–orbit branch, 0.13 eV lower) and further off at other points. Here k is in the reciprocal axes of the conventional cell. Valleys with a barrier of under 15 meV between them count as one. Where the coupling parts the spins, a valley that is named for a point may lie beside it. Where two bands cross, the interpolation can make the crossing look like a valley.", "The sums count the calculated bands' states within 1.2 eV of the band edges, with BoltzTraP2's limit on the Fermi function's argument (fd._FD_XMAX) set to 60. For the second set, our script finds the mean squared velocity at each energy in bins of 0.005 meV, on up to eight randomly shifted k-meshes.", "BoltzTraP2 interpolated the bands from 272 k-points that symmetry leaves distinct, and misses further points near the edges by about 2 meV. The crystal's lattice planes lie up to 10.5 Å apart, so each k-point near a band edge was put on a line of 12 across the zone, at right angles to those planes. As a check, the sums were repeated with lines of half as many, and with a Fourier series that is smoother from one line to the next, each time with other random shifts. That changes the given tables of Seebeck coefficients and conductivities by 4% or less, with a coefficient's size taken as at least 86 μV/K and at most 500.", "At 900 K and light doping, the undoped crystal's own electrons and holes shrink the second set's values. Those values then hang on the gap.", "The undoped values hang on the gap, and the coefficient above all on the assumption that electrons and holes have the same relaxation time. At 900 K they hold only for a perfect crystal, since a real one's defects can outnumber so few carriers. At 300 and 600 K so few carriers cross the gap that they aren't given."]}, "run_times": {"this_property": ["r²SCAN single point, 2 runs (18 atoms): 23 s (24 k-points) and 56 s (75 k-points) on 4 vCPUs (AMD EPYC).", "r²SCAN single point with band energies, 3 runs (18 atoms, 24 k-points): from 17 s (bands at 23 k-points) to 23 s (bands at 46 k-points) on 16 vCPUs (AMD EPYC), summing to 57 s.", "r²SCAN+SOC single point with band energies, 3 runs (18 atoms, 24 k-points): from 70 s (bands at 18 k-points) to 2.8 min (bands at 76 k-points) on 16 vCPUs (Intel Xeon), summing to 5.7 min.", "r²SCAN+SOC single point with band energies (18 atoms, 24 k-points, bands at 156 k-points): 4.7 min on 16 vCPUs (Intel Xeon).", "BoltzTraP2, band interpolation and Boltzmann transport, 3 runs (18 atoms, 38 bands): from 25 s to 27 s (both of those: 272 irreducible k-points) on 4 vCPUs (AMD EPYC), summing to 78 s.", "BoltzTraP2, band interpolation and search for valleys (18 atoms, 38 bands, 122 irreducible k-points): 3 s on 4 vCPUs (AMD EPYC).", "Together these used 3.2 vCPU-hours."]}}